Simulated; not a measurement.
{"formula": "Ag0.467Cu1.533ZnSnS4", "space_group": "I-42m", "property": "random alloy", "of": {"alloy": "(Ag1-xCux)2ZnSnS4", "x": 0.767}, "method": {"name": "r²SCAN on a special quasirandom cell of 120 atoms, at 0 K and without the entropy of mixing; the gap is HSE06's without spin–orbit coupling, self-consistent on one k-point, plus what a dense mesh adds in the end members, and with degenerate band edges averaged", "program": "The DFT code, and icet 4.0 for the arrangement", "known_error": "In our tests on 80 compounds of Cu or Ag, HSE06 missed the measured gap by 0.35 eV on average, and was usually too narrow; in 15 alloys, mostly of tetrahedral semiconductors, its bowing was 0.2 eV off on average."}, "notes": ["The distances are means over each shared site's 4 nearest atoms."], "values": {"band_gap_eV": 1.13, "band_gap_with_spin_orbit_eV": null, "gap_type": "direct", "valence_top_at": "Γ", "conduction_bottom_at": "Γ", "bowing_at_this_x_eV": 0.43, "end_members_gaps_in_this_structure_eV": {"Ag2ZnSnS4": 1.34, "Cu2ZnSnS4": 1.16}, "mixing_energy_meV_per_atom": 5.7, "interaction_parameter_eV_per_shared_site": 0.128, "formation_energy_eV_per_atom": -0.544, "density_g_per_cm3": 4.66, "volume_Å3_per_atom": 20.49, "volume_above_vegards_law_percent": -0.2, "mean_nearest_neighbour_distances_Å": {"Ag–S": 2.51, "Cu–S": 2.3}}, "structure": {"cell": {"a": 5.447, "c": 11.048}, "sites": [[{"Ag": 0.233, "Cu": 0.767}, "4d", 0, 0.5, 0.25], ["Zn", "2a", 0, 0, 0], ["Sn", "2b", 0, 0, 0.5], ["S", "8i", 0.2429, 0.2429, 0.1288]], "relaxed_in": "r²SCAN", "starting_structure": "one between the relaxed Ag2ZnSnS4 and Cu2ZnSnS4, both begun in the structure of Ag2ZnSnS4, which is a calculated one from the Materials Project"}, "ground_state": {"method": "r²SCAN", "program": "dft", "energy_above_hull_meV_per_atom": 14}, "notes_on_the_results": {"notes": ["The gap with spin–orbit coupling has no value, since an end member's gap in r²SCAN is too narrow for the coupling's change to be told. Taken as it stands, the coupling's change of −0.02 eV would give 1.11 eV.", "Among measured and predicted phases the hull is of Cu3SnS4 (I-42m), Ag2ZnSnS4 (I-4), ZnS (F-43m) and SnS (Pnma), and lies 8 meV per atom below the end members in this structure, from which the mixing energy is taken.", "The structure is the supercell's average, in Ag2ZnSnS4's symmetry, and the atoms lie up to 0.25 Å from its sites. A learned potential took the relaxation's first steps, and DFT finished it.", "The formation energy is relative to fcc Ag, fcc Cu, hcp Zn, grey Sn and orthorhombic S₈."]}, "run_times": {"this_property": ["r²SCAN single point, 4 runs (8 atoms): from 6 s (75 k-points, spin-polarised) to 11 s (200 k-points) on 4 vCPUs, summing to 32 s.", "r²SCAN relaxation (8 atoms, 147 k-points, 5 steps): 6 s on 16 vCPUs (AMD EPYC).", "r²SCAN single point with band energies, 2 runs (8 atoms, 147 k-points): 8 s (bands at 3 k-points) and 16 s (bands at 70 k-points) on 4 vCPUs.", "r²SCAN+SOC single point with band energies (8 atoms, 75 k-points, bands at 7 k-points): 20 s on 4 vCPUs (Intel Xeon 6975P-C).", "The learned potential PET-MAD, first guess at the structure, which DFT may not use (8 atoms): 11 s on 4 vCPUs (AMD EPYC).", "r²SCAN single point, 9 runs (8 atoms): from 7 s (75 k-points, light settings) to 37 s (120 k-points) on 4 vCPUs (Intel Xeon), summing to 2.7 min.", "r²SCAN relaxation, 3 runs (8 atoms): from 10 s (75 k-points, 2 steps) to 17 s (147 k-points, 4 steps) on 4 vCPUs (Intel Xeon), summing to 43 s.", "r²SCAN relaxation (120 atoms, 2×2×2 k-mesh, 4 steps): 3.2 min on 16 vCPUs (Intel Xeon).", "r²SCAN single point with band energies, 5 runs (8 atoms): from 10 s (147 k-points, bands at 3 k-points) to 27 s (147 k-points, bands at 90 k-points) on 4 vCPUs (Intel Xeon), summing to 69 s.", "r²SCAN single point with band energies (120 atoms, 1 k-point, bands at 1 k-point): 51 s on 16 vCPUs (Intel Xeon).", "The learned potential PET-MAD, relaxations of the shaken end members, with the choice of their supercell (120 atoms): 61 s on 4 vCPUs (AMD EPYC).", "HSE06 single point with band energies, 4 runs (8 atoms, bands at 2 k-points): from 18 s to 37 s (both of those: 15 k-points) on 16 vCPUs (Intel Xeon), summing to 1.8 min.", "icet and the learned potential PET-MAD, search for a special quasirandom structure, and its relaxation to start DFT from (120 atoms): 74 s on 4 vCPUs (AMD EPYC).", "r²SCAN+SOC single point with band energies, 2 runs (8 atoms, 15 k-points, bands at 2 k-points): 34 s each on 4 vCPUs (Intel Xeon).", "HSE06 single point with unfolded bands (120 atoms, 1 k-point, bands at 1 k-point): 35 min on 32 vCPUs (Intel Xeon).", "Together these used 21 vCPU-hours.", "Of these, the runs added for a random alloy's supercell (methods run: r²SCAN, a learned potential, HSE06, r²SCAN+SOC) used 21 vCPU-hours.", "A calculation may also rest on runs that weren't added for it.", "Its runs, timed or not, include those on its pure end members."]}}